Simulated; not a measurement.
{"formula": "SrCu6As4", "space_group": "I4/mmm", "property": "plasma frequency and Fermi velocity", "method": {"name": "r²SCAN", "program": "The DFT code and BoltzTraP2 26.3.1", "known_error": "In our tests on 28 metals, its plasma frequencies missed the measured ones by 13% in the median and were mostly too high, most of all in the magnets Fe and FeSn, at 1.7 and 2.6 times the measured."}, "notes": ["BoltzTraP2 interpolated the bands from 273 irreducible k-points. The sums over the Fermi surface are at 300 K, without spin–orbit coupling. The plasma frequency is Drude's, unscreened. All electrons are taken to have one mean free path λ, which isn't calculated. Correlations that make electrons heavier are left out."], "values": {"plasma_frequency_eV": 4.16, "rms_fermi_velocity_1e5_m_per_s": 5.85, "resistivity_times_mean_free_path_1e-16_ohm_m2": 17.3, "lowest_plasma_frequency_eV": 3.72, "highest_plasma_frequency_eV": 4.36, "resistivity_times_mean_free_path_along_best_axis_1e-16_ohm_m2": 16.2, "resistivity_times_mean_free_path_along_worst_axis_1e-16_ohm_m2": 20.2}, "structure": {"cell": {"a": 4.149, "c": 21.365}, "sites": [["Sr", "2a", 0, 0, 0], ["Cu", "4d", 0, 0.5, 0.25], ["Cu", "8g", 0, 0.5, 0.1229], ["As", "4e", 0, 0, 0.1873], ["As", "4e", 0, 0, 0.4383]], "relaxed_in": "r²SCAN", "starting_structure": "a calculated one from the Alexandria database"}, "ground_state": {"method": "r²SCAN", "program": "dft", "energy_above_hull_meV_per_atom": 21, "magnetic_order": "none"}, "notes_on_the_results": {"notes": ["The plasma frequency is 4.36 eV in the ab plane and 3.72 along c, with a root mean square of 4.16. On their own k-mesh, these sums have 0.32 states per eV and atom at the Fermi level.", "The resistivity times λ is 16.2 × 10⁻¹⁶ Ω m² in the ab plane and 20.2 along c, with a harmonic mean of 17.3."]}, "run_times": {"this_property": ["r²SCAN single point with band energies (11 atoms, 256 k-points, bands at 60 k-points): 20 s on 4 vCPUs (AMD EPYC).", "r²SCAN single point with band energies, 4 runs (11 atoms, 256 k-points): from 13 s (bands at 273 k-points) to 23 s (bands at 320 k-points) on 16 vCPUs (AMD EPYC), summing to 76 s.", "BoltzTraP2, band interpolation and Boltzmann transport, 3 runs (11 atoms, 6 bands): from 4 s (60 irreducible k-points) to 6 s (273 irreducible k-points) on 4 vCPUs (AMD EPYC), summing to 16 s.", "Together these used 23 vCPU-minutes."]}}